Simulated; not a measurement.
{"formula": "V5NiRu6", "space_group": "Immm", "property": "Bader charges", "method": {"name": "r²SCAN, with Bader's analysis of the density", "program": "our DFT code", "known_error": "In our tests on over 100 crystals, our DFT code's and VASP's mean charges of an element differed by 0.01 e in the median, and by about 0.3 e at most, in perchlorates, where our DFT code's match a calculation with all the electrons."}, "notes": ["Sites are numbered by element in the order of the structure's list, and are given only where an element's atoms differ by 0.05 e or more.", "A Bader charge is not an oxidation state: in a salt it's usually smaller, and in an alloy it also counts how the atoms share the space.", "Our own script averages the atoms' charges, and gives any maximum of the density on a bond between two like atoms of a non-metal or metalloid to those atoms.", "Electrons between the atoms, as in an electride, count as an atom's unless the density has a maximum there."], "caution": "The crystal's structure or ground state is in some doubt; see the notes after the results.", "structure": {"cell": {"a": 4.201, "b": 5.996, "c": 12.545}, "sites": [["V", "2a", 0, 0, 0], ["V", "4i", 0, 0, 0.3451], ["V", "4j", 0.5, 0, 0.1692], ["Ni", "2d", 0.5, 0, 0.5], ["Ru", "4h", 0, 0.2595, 0.5], ["Ru", "8l", 0, 0.2448, 0.1699]], "relaxed_in": "r²SCAN", "starting_structure": "a calculated one from the Alexandria database"}, "values": {"mean_charges_e": {"V": 1.15, "Ni": -0.12, "Ru": -0.94}, "charges_of_unlike_sites_e": {"Ru1": -0.9, "Ru2": -0.95}, "mean_basin_volumes_Å3": {"V": 9.1, "Ni": 11.3, "Ru": 16.9}}, "ground_state": {"method": "r²SCAN", "program": "our DFT code", "energy_above_hull_meV_per_atom": 30, "magnetic_order": "ferrimagnetic"}, "notes_on_the_results": {"notes": ["The remaining notes are on the crystal's structure and ground state.", "DFT often gives a metal weak moments that the real one lacks, so this one's may not be real."]}, "run_times": {"this_property": ["Our DFT code, r²SCAN single point with Bader charges (12 atoms, 540 k-points, spin-polarised): 40 s on 16 vCPUs (AMD EPYC)."]}}